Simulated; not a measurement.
{"defect": "interstitial O", "place": "1.4 Å into the amorphous Al₂O₃ from interface 2, the lower cation-terminated (001) face of GaAs under Al₂O₃", "stack": "Al₂O₃ on Ga-terminated GaAs(001)", "series": ["interstitial O in a stack of Al₂O₃ on Ga-terminated GaAs(001), by its depth at interface 2, the lower cation-terminated (001) face of GaAs under Al₂O₃"], "model": "The clean cell has 257 atoms and is 11.3 × 11.3 Å in the plane. It repeats 18 Å of GaAs and 13 Å of amorphous Al₂O₃, with no vacuum. The cell is a periodic stack of 18 Å of GaAs(001), at its own r²SCAN lattice in the plane, and 13 Å of amorphous Al₂O₃, of about 3.2 g/cm³. The channel's two faces have 31 Ga–O and 2 Ga–H bonds. The film has just enough oxygen to close every shell. The learned potentials NEP89 and PET-MAD melted the film and cooled it over about 140 ps, with restraints that kept the faces' chosen bonds, the layers and a small dipole, and kept it from crystallising. It was chosen from several such quenches for a clean gap and a weak field in the channel, in r²SCAN. r²SCAN made and undid 24 defects in it, to let it settle, and relaxed its atoms and its period. A real interface has many local structures, and this is only one model.", "method": "Plane-wave PAW DFT in our DFT code, with waves that fade out about a cutoff of 510 eV and end at 561, the one k-point (¼, ¼, ¼) and 0.01 eV of Gaussian smearing. The meta-GGA r²SCAN and the screened hybrid HSE06 each relaxed all the atoms, at a fixed lattice. The learned potential PET-MAD, which knows no charge, relaxed 76 starts near this site and proposed 27 forms. Rough neutral single points, and then the relaxed states' orbitals, suggested which charges could be stable with the Fermi level between about -1.6 and 2.7 eV on HSE06's scale below. No charge past ±4 was tried, nor past ±2 in a cell that differs from the clean one only by an O atom or an added H. r²SCAN relaxed the likeliest forms, and some that were built by rule, with the charge 0, −1 or −2. In each charge that it held, it also relaxed any new form among the lowest two that another learned potential found from those forms and 32 or more distortions. That search had two rounds, whose starts and forms are counted together, repeats included. The second had more and other distortions, and handed up to twice as many forms to r²SCAN. HSE06 relaxed the lowest of them and further starts, with the charge 0, −1 or −2. Each charge's lowest state was then solved again, in every functional, with a free spin and a search for lower electronic states. A charge counts only if it stays at the defect. Its periodic images are removed by this study's own solution of Komsa and Pasquarello's model, with a Gaussian charge and a fitted dipole between layers of calculated permittivity, lined up at the far atoms. As a check, HSE06 relaxed each state again in a cell of twice the area, without that search. A layer's band edges are calculated apart, in the same functional on a k-mesh, and lined up by the potential at its inner atoms. They are the bulk material's, and lack a thin layer's confinement, though a monolayer's are those of the lone sheet. A crystal's have r²SCAN's shift from spin–orbit coupling, which nothing else has, and a glass's lie in the tails of its bands. No energy has vibrations or temperature.", "known_errors": "Against 10 measured levels of dangling bonds at Si and SiC under SiO₂, HSE06 was 0.58 eV off on average (28% of the gap). That failed our check, as it did no better between like cases than predicting no change. On Si its +1/0 levels were on average 0.31 eV too low (28%), and its 0/−1 levels 0.13 eV too high (12%). On SiC those of a C adatom over a second-layer C, which may not be the measured centre, were 2.01 eV too high (62%). Against 46 measured levels of main-group defects in bulk crystals, placed in the middle of such stacks' channels, HSE06 gave a value for 43, and was 0.13 eV off on average (7% of the gap). That missed our marks, but beat predicting no change between like cases. Against 24 measured levels of transition metals placed likewise, HSE06 was 0.18 eV off on average (13% of the gap). That passed our check. Against 9 measured levels in insulators, which are less surely assigned, HSE06 gave a value for 7, and was 0.54 eV off on average (8% of the insulator's calculated gap), mostly too low. That missed our marks, but beat predicting no change between like cases. Against 36 measured valence offsets at insulators, HSE06 was 0.73 eV off on average (36% of their size), mostly too low. That missed our marks, but beat predicting no change between like cases. HSE06's isotropic hyperfine couplings were a median of 22% from 9 measured ones. That missed our marks, but beat predicting no change between like cases. This stack's HSE06 barrier for holes from GaAs into amorphous Al₂O₃, as a mean over its interfaces, is 0.04 eV (1%) under the median of 3 laboratories' measurements, which span 0.7 eV. This stack's HSE06 barrier for electrons from the valence edge of GaAs into amorphous Al₂O₃, as a mean over its interfaces, is 0.83 eV (24%) under the median of 2 laboratories' measurements. A 4×4 k-mesh moved r²SCAN's formation energies of seven defects by up to 0.03 eV (about 1%) in a stack on Si that is 12 Å wide, and a Si vacancy's by 0.18 eV (about 5%) in one of 11 Å. The search for forms had one round unless the method says two, and it can miss a lower one, above all in a glass. After one round, a harder search put some charge over 0.1 eV lower in r²SCAN in 18 of 70 random defects, by 0.55 eV on average (19% of those formation energies) and up to 1.3. After two, a third round did so in 8 of 50 others, by 0.47 eV on average (23% of those formation energies) and up to 1.0. A state with fewer than two unpaired electrons had our DFT code's light search for lower electronic states, and its standard one lowered none of 180 such states. In 139 defects, VASP's r²SCAN levels on the same structures differed by 0.02 eV on average (0.8% of the first layer's HSE06 gap).", "notes": ["The defect may have further levels in its own layer's wider gap, since a charge whose orbital lies in the bands of GaAs can't be kept on it here.", "At a level outside the gap of GaAs, one of the two charges would in time give its carrier to those bands. It stays at the defect here, since this thin cell's gap is wider or its own atoms hold it."], "conventions": "Edges, levels and orbitals count from each functional's own valence edge of GaAs, where that layer comes nearest to the defect. A formation energy has the Fermi level there, and exchanges atoms with O₂ molecules. Atoms keep their numbers in the clean stack. The near atoms' places count from the defect's centre, with z across the layers. Each is at its periodic image nearest that, so a bond may cross the cell's edge. An IAO charge is an atom's charge in our DFT code's intrinsic atomic orbitals. A distortion includes any shift of whole layers against each other, which so small a cell can exaggerate.", "band_edges_eV": {"HSE06": {"GaAs": {"valence": 0.0, "conduction": 1.25}, "amorphous Al₂O₃": {"valence": -2.76, "conduction": 2.68}}, "HISS": {"GaAs": {"valence": 0.0, "conduction": 1.62}, "amorphous Al₂O₃": {"valence": -3.25, "conduction": 3.26}}, "TASK": {"GaAs": {"valence": 0.0, "conduction": 1.56}, "amorphous Al₂O₃": {"valence": -2.31, "conduction": 3.8}}, "r²SCAN": {"GaAs": {"valence": 0.0, "conduction": 0.85}, "amorphous Al₂O₃": {"valence": -2.14, "conduction": 2.23}}, "G₀W₀ from HSE06, in the bulk crystal, on HSE06's scale, with no like correction to the defect's levels": {"known_error": "G₀W₀'s edges aren't shown to be better than the hybrids'. It has no vertex terms or vibrations, its gap of Si is 1.41 eV, or 26% over the 1.12 measured at room temperature, and a start from r²SCAN made seven crystals' gaps 6 to 15% narrower.", "GaAs": {"valence": -0.58, "conduction": 0.91}}}, "lowest held charges as the Fermi level rises through the gap of GaAs": {"HSE06": ["−2"], "HISS": ["−2"], "TASK": ["−2"], "r²SCAN": ["−2"]}, "charge_transition_levels": [{"charges": "0/−2", "eV": {"HSE06": -0.33, "HISS": -0.18, "TASK": -0.67, "r²SCAN": -0.65}, "against GaAs": {"under the valence edge": ["HSE06", "HISS", "TASK", "r²SCAN"]}, "in_HSE06": {"both_charges_can_be_the_lowest": true, "mass_weighted_distortion_angstrom_root_u": 12.7, "note": "The two charges differ in their bonds, so the distortion and any relaxation energy include that rebonding, which may have a barrier.", "from the edges of GaAs, eV": {"over_valence": -0.33, "under_conduction": 1.58}, "from the edges of amorphous Al₂O₃, eV": {"over_valence": 2.43, "under_conduction": 3.01}, "eV in a cell of twice the area": -0.33}}], "charge_states": [{"charge": "0", "formation_energy_eV": {"HSE06": 0.69, "HISS": 0.66, "r²SCAN": 0.53}, "in_HSE06": {"net_spin_moment_mu_B": 0, "atoms": [{"atom": "O258", "bonds_angstrom": {"O127": 1.484, "Al252": 1.765}, "bond_angles_degrees": [82.5], "iao_charge": -0.5}], "new_bonds_angstrom": {"O127–O258": 1.48, "Al252–O258": 1.77}, "largest_move_of_a_host_atom_angstrom": {"within 5 Å": 0.37, "beyond": 0.09}, "included_correction_for_periodic_images_eV": 0.0, "near_atoms_angstrom": {"O258": [0.0, 0.0, 0.0], "O127": [-1.37, -0.5, 0.28], "Al252": [0.32, -1.71, -0.31], "Ga7": [-1.07, -1.1, 2.06], "O120": [0.03, -2.47, 1.25], "O225": [-0.72, -2.12, -1.69], "Al132": [-2.33, -1.26, -1.42], "O130": [0.5, -0.29, -2.95], "O229": [-2.23, 0.44, -2.06], "O186": [1.91, -2.29, -0.83], "O119": [2.95, 0.94, 0.82], "Ga8": [1.74, 2.07, 1.71], "As15": [0.18, 0.69, 3.14], "Al244": [2.8, 1.75, -0.88], "O128": [1.58, 3.07, 0.07], "O199": [3.1, 0.12, -1.65], "Al145": [-1.0, 0.54, -3.33]}}, "change of HSE06's formation energy in a cell of twice the area, eV": 0.0, "higher_forms_without_the_electronic_search": {"HSE06": [{"eV_higher": 0.03, "net_spin_moment_mu_B": 0, "new_bonds_angstrom": {"Ga3–O122": 1.92, "O119–O258": 1.49, "Al244–O258": 2.11, "Al252–O258": 1.96}, "broken_bonds_angstrom": {"Ga3–O119": 3.26}}], "r²SCAN": [{"eV_higher": 0.05, "net_spin_moment_mu_B": 0, "new_bonds_angstrom": {"Ga3–O122": 1.93, "O119–O258": 1.53, "Al244–O258": 2.12, "Al252–O258": 1.96}, "broken_bonds_angstrom": {"Ga3–O119": 3.22}}, {"eV_higher": 0.73, "net_spin_moment_mu_B": 0, "new_bonds_angstrom": {"Ga7–O258": 1.92, "O124–O258": 1.5}, "broken_bonds_angstrom": {"Ga7–O120": 2.86}}, {"eV_higher": 1.09, "net_spin_moment_mu_B": 0, "new_bonds_angstrom": {"Ga7–O258": 1.86, "O124–Al238": 2.03, "O127–O258": 1.45}, "broken_bonds_angstrom": {"Ga7–O127": 2.59}}, {"eV_higher": 1.4, "net_spin_moment_mu_B": 0, "new_bonds_angstrom": {"O131–O258": 1.53, "Al193–O258": 1.89, "Al235–O258": 1.87}}]}}, {"charge": "−2", "formation_energy_eV": {"HSE06": 0.03, "HISS": 0.29, "r²SCAN": -0.77}, "in_HSE06": {"net_spin_moment_mu_B": 0, "atoms": [{"atom": "O258", "bonds_angstrom": {"Al252": 1.744, "Ga8": 1.821}, "bond_angles_degrees": [140.4], "iao_charge": -0.88}, {"atom": "Ga8", "bonds_angstrom": {"O258": 1.821, "O119": 1.94, "O128": 1.954, "As15": 2.472}, "bond_angles_degrees": [86.6, 90.5, 96.8, 99.5, 122.1, 146.5], "iao_charge": 0.82, "iao_charge_in_the_clean_stack": 0.66}, {"atom": "As16", "bonds_angstrom": {"Ga22": 2.414, "Ga19": 2.422, "Ga1": 2.426}, "bond_angles_degrees": [98.2, 105.0, 108.3], "iao_charge": -0.17, "iao_charge_in_the_clean_stack": -0.14}], "new_bonds_angstrom": {"Ga8–O258": 1.82, "O171–Al185": 2.0, "Al252–O258": 1.74}, "broken_bonds_angstrom": {"Ga8–As16": 3.05}, "largest_move_of_a_host_atom_angstrom": {"within 5 Å": 1.0, "beyond": 0.87}, "localised_orbitals": [{"eV": -1.33, "spin": "both", "filling": 1.0, "share_on_the_near_atoms": 0.47, "largest_shares": {"O258": 0.28, "O127": 0.07, "O119": 0.06}}], "included_correction_for_periodic_images_eV": 0.24, "near_atoms_angstrom": {"O258": [0.68, 0.32, -0.11], "Al252": [0.18, -1.35, -0.29], "O127": [-1.76, -1.07, 0.23], "Ga8": [1.22, 1.48, 1.18], "O120": [0.14, -2.3, 1.26], "Ga7": [-1.32, -1.25, 1.96], "O225": [-0.68, -1.98, -1.76], "O186": [1.81, -2.21, -0.94], "O229": [-2.19, 0.45, -2.05], "Al132": [-2.38, -1.26, -1.43], "O130": [0.57, -0.25, -3.02], "As15": [-0.04, 0.58, 3.1], "O119": [3.07, 1.01, 0.84], "O128": [1.52, 3.01, -0.01], "Al244": [2.79, 1.71, -0.9], "Al145": [-0.96, 0.52, -3.31], "O199": [3.21, 0.14, -1.72], "As16": [2.75, 3.25, 3.14], "Ga19": [4.29, 2.01, 4.54], "Ga1": [4.38, 4.52, 1.87], "Ga22": [1.61, 4.75, 4.64]}}, "change of HSE06's formation energy in a cell of twice the area, eV": -0.01, "higher_forms_without_the_electronic_search": {"r²SCAN": [{"eV_higher": 0.06, "net_spin_moment_mu_B": 0, "new_bonds_angstrom": {"Ga8–O258": 1.84, "O171–Al185": 1.9, "Al252–O258": 1.72}, "broken_bonds_angstrom": {"Ga8–As16": 3.01, "O127–Al252": 2.83}}, {"eV_higher": 0.27, "net_spin_moment_mu_B": 0, "new_bonds_angstrom": {"Ga3–O122": 1.91, "Ga7–O258": 2.04, "Ga8–O258": 1.88, "O127–Al195": 1.96, "O128–Al184": 1.87, "O171–Al185": 1.86, "Al178–O220": 2.03, "Al252–O258": 1.77}, "broken_bonds_angstrom": {"Ga3–O119": 3.82, "Ga7–As15": 2.86, "Ga8–As16": 3.44, "Ga8–O128": 3.76, "O127–Al252": 3.16, "Al136–O202": 2.45, "O186–Al205": 2.67, "Al247–O251": 2.51}}, {"eV_higher": 0.48, "net_spin_moment_mu_B": 0, "new_bonds_angstrom": {"Ga3–O258": 1.85, "O171–Al185": 2.03, "Al252–O258": 1.77}, "broken_bonds_angstrom": {"Ga3–As11": 3.53}}]}}], "to_add_to_HSE06's_formation_energies_eV": {"with O from amorphous Al₂O₃ that is in equilibrium with the element Al": 5.0}, "charges_tried_and_not_held": {"HSE06": {"−1": "a hole lay in the stack's own filled states, wholly or in part"}, "r²SCAN": {"−1": "a hole lay in the stack's own filled states, wholly or in part"}}, "agreement_of_the_functionals": {"formation_energies_of_one_sign": "1 of 2"}, "run_times": ["r²SCAN relaxation in our DFT code, 15 runs (257 to 258 atoms): 99 to 674 s each on 16 vCPUs (AMD EPYC, AMD EPYC 9755, Intel Xeon).", "search of the defect's forms with the learned potential PET-MAD, 2 runs (258 atoms): 526 to 529 s each on 16 vCPUs (AMD EPYC).", "r²SCAN single point with a search for lower states in our DFT code, 3 runs (257 to 258 atoms): 109 to 396 s each on 32 vCPUs (AMD EPYC, Intel Xeon).", "r²SCAN rough single points on the proposed forms in our DFT code, 8 runs (258 atoms): 52 to 364 s each on 16 vCPUs (AMD EPYC, AMD EPYC 9755, Intel Xeon, Intel Xeon 6975P-C).", "relaxations with a learned potential, and not DFT, 4 runs (258 atoms): 8 to 25 s each on one shared H100.", "r²SCAN relaxation in our DFT code, 7 runs (257 to 258 atoms): 13 to 22 s each on one H100.", "HSE06 relaxation in our DFT code, 2 runs (257 to 514 atoms): 25 to 57 s each on one H200.", "HSE06 single point with a search for lower states in our DFT code (257 atoms): 46 s on one H200.", "HSE06 relaxation in our DFT code, 7 runs (258 to 515 atoms): 21 to 54 s each on one H100.", "HSE06 single point with a search for lower states in our DFT code, 2 runs (258 atoms): 48 to 55 s each on one H100.", "HISS single point with a search for lower states in our DFT code, 2 runs (258 atoms): 68 to 78 s each on one H100.", "HISS single point with a search for lower states in our DFT code (257 atoms): 120 s on one H200.", "TASK single point with a search for lower states in our DFT code, 2 runs (258 atoms): 21 to 26 s each on one H100.", "TASK single point with a search for lower states in our DFT code (257 atoms): 106 s on 32 vCPUs (AMD EPYC)."]}